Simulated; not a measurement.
{"formula": "InGaAl2O6", "space_group": "C2/c", "property": "point defect", "of": {"defect": "O vacancy", "site": ["O", "8f", 0.1305, 0.073, 0.6706]}, "method": {"name": "r²SCAN supercell at one k-point, searched from several starting structures in PBEsol, corrected for its size, and set against HSE06's band edges", "program": "VASP 6.6.1, with our DFT code for the band edges and the permittivity, and pydefect 0.10.1 for the correction", "known_error": "Seven anion vacancies' levels were 0.6 eV from measured ones on average; formation energies were 0.5 eV off for Schottky and Frenkel pairs, nearly all in halides, and a like calculation of neutral oxygen vacancies was 0.8 eV off."}, "notes": ["Charges from +2 to 0 were calculated, in a supercell of 80 atoms whose images lie 10.0 Å apart. There, at one mean-value k-point, away from Γ, VASP relaxed nine defect structures with PBEsol, and then, with r²SCAN, the best at each charge that the defect held. A relaxation stops, often at its first step in the second functional, once it is predicted to gain under 4 meV more in the first or 8 meV in the second, and that gain is counted. One that runs out of steps may have up to 50 meV left. The size correction (after Kumagai and Oba) uses a static permittivity of 7.3 to 15.8 by axis. Of three sites it is on the one that is lowest at a charge of +2, by 1.00 and 1.91 eV in PBEsol. Its other charges were started only there, and on another site its levels may differ.", "Only the nearest neighbours are listed, so longer bonds may be left out.", "The remaining notes are on the crystal's structure and ground state.", "The gap of an oxide of Zn, Cd, In or tetravalent Sn in r²SCAN is often half the real one."], "caution": "Some of these results are doubtful; see the notes after them.", "structure": {"cell": {"a": 8.796, "b": 10.137, "c": 5.746, "beta": 115.26}, "sites": [["In", "4e", 0, 0.1039, 0.25], ["Ga", "4e", 0, 0.8022, 0.25], ["Al", "8f", 0.1332, 0.4234, 0.1808], ["O", "8f", 0.109, 0.252, 0.0839], ["O", "8f", 0.1161, 0.4431, 0.4733], ["O", "8f", 0.1305, 0.073, 0.6706]], "relaxed_in": "r²SCAN", "starting_structure": "a calculated one from the Alexandria database"}, "values": {"stable_charges": null, "transition_levels": null, "formation_energy_with_fermi_level_at_valence_band_top_eV": null, "formation_energy_with_fermi_level_in_mid_gap_eV": null}, "ground_state": {"method": "r²SCAN", "program": "our DFT code", "energy_above_hull_meV_per_atom": 104, "magnetic_order": "none"}, "notes_on_the_results": {"notes": ["The band edges are HSE06's, by our DFT code, 3.5 eV apart. Aligned by the mean electrostatic potential, HSE06's valence-band top lies 0.79 eV below r²SCAN's, and its conduction-band bottom 0.27 eV above r²SCAN's, whose gap is 2.48 eV with the supercell's settings. Unless it is said below, a deep level stays put while those edges move, so its depth changes by that edge's shift.", "The defect's levels aren't settled, since the perfect crystal itself gains by the distortion that the defect sets off.", "What follows is what came out all the same, and none of it is settled. Started from the distortion around one of the defect's states, the perfect supercell falls by 0.21 eV in PBEsol, and each state's energy may hold a gain of that kind. As the Fermi level rises through the gap, the defect's charge goes from +2 to +1, then 0. (+2/+1) lies 2.92 eV above the valence-band top and 0.62 eV below the conduction-band bottom: its electron traps itself on a single In (one with 6 O neighbours). That comes from the closed shell's own orbital, counted from the band edge, which avoids the self-interaction that spreads such a carrier. This level moves with that edge, so HSE06's shift is no part of its depth. In our tests an electron that spreads this far over its neighbours came out up to 1 eV deeper than in HSE06, where that charge often wasn't stable. (+1/0) isn't settled: at a charge of 0, a further electron may well be held like the one before it, but this method can't show by how much. It isn't known whether the defect can turn negative.", "At a charge of +2, one Ga atom nearby moves 1.0 Å away from the site, and then has 4 O at 1.85 to 2.00 Å. At a charge of +1 the defect has the trapped electron. 44% of its orbital is on one In, with 30% in all on four O nearby. The In's 6 bonds to O, of 2.17 to 2.28 Å, lengthen by between 0.12 and 0.20 Å.", "At a charge of 0 it can rearrange, but the best such structure that was found misses being stable by 0.48 eV where it comes nearest: its nearest Al (at first 1.88 Å away) moves about 0.15 Å outwards, its nearest Ga (at first 1.89 Å away) moves about 0.35 Å inwards, and its 2 nearest In (at first 2.21 to 2.28 Å away) move by under 0.05 Å on average.", "Formation energy, not settled: −1.37 eV with the Fermi level in mid-gap (−4.91 eV at the valence-band top and 1.50 eV or less at the conduction-band bottom), under the conditions of growth that favour the defect most, with a chemical potential, counted from the element at 0 K, of −3.08 eV for O, in equilibrium with solid InGaO₃ from the Materials Project, solid Ga₂O₃ from the Materials Project and solid InO from Alexandria. Under the conditions that favour it least, it costs 1.98 eV more. Where the energy is below zero, the defect would form until it had moved the Fermi level. These energies put the crystal 104 meV per atom above its competing phases of other formulas, so it is taken as level with them, which narrows the chemical potentials' range or fixes them.", "At a charge of +1 the defect can capture a hole from the valence-band top, which frees 2.92 eV. Its luminescence isn't settled, since its levels aren't, so these numbers are only for information. The atoms then move, by 4.1 amu^½ Å in mass-weighted distance, and give 1.23 eV to phonons, so the emission peaks at 1.69 eV. Of that relaxation, 0.33 eV is the correction for the cell's size, mostly for the ions' polarisation beyond it. The motion and its forces are only those within the cell. By the forces that set off that motion, the phonons' mean energy is 50 meV, and so the Huang–Rhys factor is 25. That makes the band 0.58 eV wide at half its height in the cold, and 0.68 eV at 300 K. The two states' parabolas cross 0.58 eV up, which is the classical barrier to capture without light. Any error in HSE06's gap passes into these energies.", "These further numbers aren't settled. By r²SCAN's own states, at +2, +1 and 0, without the trapped one, the metastable (+1/0) lies 0.32 eV below the conduction-band bottom, and (+2/0) lies 0.10 eV below the conduction-band bottom."]}, "run_times": {"this_property": ["Our DFT code, r²SCAN single point (20 atoms, 36 k-points): 8 s on 4 vCPUs (AMD EPYC).", "Our DFT code, HSE06 single point with band energies (20 atoms, 36 k-points, bands at 2 k-points): 77 s on 16 vCPUs (AMD EPYC).", "Our DFT code, r²SCAN single point with band energies (20 atoms, 80 k-points, bands at 4 k-points): 12 s on 4 vCPUs (AMD EPYC).", "Our DFT code, r²SCAN DFPT Γ-point phonons, permittivity and Born charges with their ground state (20 atoms, 75 k-points, further k-points of its own for the field's response): 84 s on 16 vCPUs (AMD EPYC).", "pydefect, finite-size charge corrections, 12 runs: 2 to 4 s each on 4 vCPUs, summing to 29 s.", "Its runs, timed or not, include those on the perfect crystal, and any on an element, but not those behind its hull of competing phases."]}}